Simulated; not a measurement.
{"formula": "In7AlP8", "space_group": "F-43m", "property": "point defect", "of": {"defect": "Al vacancy"}, "method": {"name": "r²SCAN+rVV10 supercell at one k-point, searched from several starting structures in PBEsol, corrected for its size, and set against HSE06's band edges", "program": "VASP 6.6.1, with our DFT code for the band edges and the permittivity, and pydefect 0.10.1 for the correction", "known_error": "This sort of defect wasn't checked systematically, but donors' levels deeper than 0.1 eV were 0.4 eV from measured ones on average, and anion vacancies' 0.6 eV; formation energies were 0.5 eV off for Schottky and Frenkel pairs, nearly all in halides, and a like calculation of neutral oxygen vacancies was 0.8 eV off."}, "notes": ["Charges from +1 to −3 were calculated, in a supercell of 64 atoms whose images lie 11.7 Å apart. There, at one mean-value k-point, away from Γ, VASP relaxed 24 defect structures with PBEsol, and then, with r²SCAN+rVV10, the best at each charge that the defect held. A relaxation stops, often at its first step in the second functional, once it is predicted to gain under 4 meV more in the first or 8 meV in the second, and that gain is counted. One that runs out of steps may have up to 50 meV left. The size correction (after Kumagai and Oba) uses a static permittivity of 12.0.", "At a charge of −1 or above, the vacancy's holes can bond the anions around it in many ways. So further starting structures brought those anions together, or moved one towards the empty site. The most promising new structures, if any, were also relaxed in r²SCAN+rVV10, and count where it finds them clearly lower. A still lower one isn't ruled out.", "The remaining notes are on the crystal's structure and ground state.", "The gap in r²SCAN+rVV10 is typically 20 to 30% too narrow, by our tests."], "caution": "Some of these results are doubtful; see the notes after them.", "structure": {"cell": {"a": 11.663}, "sites": [["In", "4a", 0, 0, 0], ["In", "24g", 0.0006, 0.25, 0.25], ["Al", "4b", 0.5, 0.5, 0.5], ["P", "16e", 0.3806, 0.3806, 0.3806], ["P", "16e", 0.875, 0.875, 0.875]], "relaxed_in": "r²SCAN+rVV10", "starting_structure": "an ordered model of a disordered alloy, made by putting other elements into a structure from the Materials Project or the Crystallography Open Database and relaxing it with the learned potential PET-OMat"}, "values": {"host_band_gap_eV": 1.7, "stable_charges": [1, -3], "further_charges_may_be_stable": true, "transition_levels": [{"charges": "+1/-3", "above_valence_band_eV": 1.09, "below_conduction_band_eV": 0.6}], "formation_energy_with_fermi_level_at_valence_band_top_eV": {"+1": 1.62, "0": 2.98, "-1": 4.16, "-2": 5.26, "-3": 6.0}, "formation_energy_with_fermi_level_in_mid_gap_eV": 2.47, "growth_for_these_energies": {"favours_the_defect": "most", "chemical_potentials_from_elements_at_0_K_eV": {"Al": -1.46}, "in_equilibrium_with": ["the phases into which the crystal would decompose, in its place", "elemental P", "solid InP from the Materials Project", "solid InAlP₂ from Alexandria"]}, "opposite_growth": {"chemical_potentials_from_elements_at_0_K_eV": {"Al": -0.76}, "in_equilibrium_with": ["the phases into which the crystal would decompose, in its place", "elemental In", "solid InP from the Materials Project", "solid InAlP₂ from Alexandria"], "adds_to_formation_energy_eV": 0.71}, "capture_of_a_carrier": {"charge_before": -2, "captures": "electron", "zero_phonon_line_eV": 0.95, "relaxation_energy_eV": 0.15, "mean_phonon_energy_meV": 23, "huang_rhys_factor": null, "classical_barrier_to_nonradiative_capture_eV": null, "emission_peak_if_radiative_eV": 0.8, "emission_width_at_300_K_eV": 0.22}}, "ground_state": {"method": "r²SCAN+rVV10", "program": "our DFT code", "energy_above_hull_meV_per_atom": 9, "magnetic_order": "none"}, "notes_on_the_results": {"notes": ["Aligned by the mean electrostatic potential, HSE06's valence-band top lies 0.24 eV below r²SCAN+rVV10's, and its conduction-band bottom 0.11 eV above r²SCAN+rVV10's, whose gap is 1.35 eV with the supercell's settings. Unless it is said below, a deep level stays put while those edges move, so its depth changes by that edge's shift.", "The level (+1/−3) takes more than one electron at once (negative U), and there the charge 0 lies 0.26 eV higher, −1 lies 0.35 eV higher and −2 lies 0.35 eV higher.", "At a charge of −3, its 4 nearest P (at first 2.41 Å away) move about 0.15 Å inwards. At a charge of +1, one P atom nearby moves 2.5 Å, into the empty site, and then has 3 P at 2.28 Å.", "At a charge of −1 it or the atoms near it can rearrange, but the best such structure that was found misses being stable by 0.35 eV where it comes nearest: one P atom nearby moves 2.0 Å, into the empty site, and then has 2 P at 2.27 Å.", "These energies put the crystal 9 meV per atom above its competing phases of other formulas, which is within the functional's error, so it is taken as level with them, which narrows the chemical potentials' range or fixes them.", "At a charge of −2 the defect can capture an electron from the conduction-band bottom, which frees 0.95 eV. The atoms then move, by 2.3 amu^½ Å in mass-weighted distance, and give 0.15 eV to phonons, so the emission peaks at 0.80 eV. Of that relaxation, 0.03 eV is the correction for the cell's size, mostly for the ions' polarisation beyond it. The motion and its forces are only those within the cell. By the forces that set off that motion, the phonons' mean energy is 23 meV. That makes the band 0.14 eV wide at half its height in the cold, and 0.22 eV at 300 K. The classical barrier to capture and the Huang–Rhys factor are too sensitive to the small forces that were left on the initial structure to be given. Any error in HSE06's gap passes into these energies. This capture is at the level (−2/−3), 0.74 eV above the valence-band top and 0.95 eV below the conduction-band bottom. That isn't among the levels above, since the state at a charge of −2 misses being stable by 0.35 eV where it comes nearest. In that state, with one unpaired electron and 41% of the atoms' spin on one P, its 4 nearest P (at first 2.41 Å away) move by up to 0.2 Å inwards. Stiff modes rule the phonons' mean energy, so a Huang–Rhys factor made from it would be a lower bound. In our tests in GaN, this method's emission peaks were 0.15 to 0.9 eV too low.", "The size correction reaches 1.5 eV, so the energy at a charge of −3 is less sure. No charge more positive than +1 was calculated, though one was stable low in the gap for most such vacancies that we took further, so a level may be missing. At a charge of +1 it has in effect become P on Al's site beside a vacancy of P. No barrier to that change was calculated, so a plain vacancy may persist, with other levels. Only the nearest neighbours are listed, so longer bonds may be left out."]}, "run_times": {"this_property": ["Our DFT code, r²SCAN single point, 2 runs (16 atoms): 6 s (3×3×3 k-mesh) and 10 s (5×5×5 k-mesh) on 4 vCPUs (AMD EPYC).", "Our DFT code, r²SCAN single point with band energies, 3 runs (16 atoms): from 11 s (3×3×3 k-mesh, bands at 2 k-points) to 17 s (4×4×4 k-mesh, bands at 4 k-points) on 4 vCPUs (AMD EPYC), summing to 42 s.", "Our DFT code, HSE06 single point (16 atoms, 4×4×4 k-mesh): 47 s on 16 vCPUs (AMD EPYC).", "Our DFT code, r²SCAN DFPT Γ-point phonons, permittivity and Born charges with their ground state (16 atoms, 4×4×4 k-mesh, further k-points of its own for the field's response): 74 s on 16 vCPUs (AMD EPYC).", "pydefect, finite-size charge corrections, 26 runs: 2 to 3 s each on 4 vCPUs, summing to 56 s.", "Its runs, timed or not, include those on the perfect crystal, and any on an element, but not those behind its hull of competing phases."]}}